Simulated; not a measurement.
{"formula": "SrPd2P2", "space_group": "I4/mmm", "property": "Raman spectrum", "method": {"name": "harmonic modes at Γ, from force constants by perturbation theory in r²SCAN", "program": "The DFT code, with our own scripts for the modes and their symmetries", "known_error": "In our tests on 8 metals, half of 23 measured Raman lines were met within 2.1%, but three were 13 to 15% off."}, "notes": ["Only a few kinds of bond are examined in naming a mode's motion, so it may also stretch others.", "The lines' areas aren't calculated.", "The k-points can move a metal's low modes far: in our tests a denser mesh raised one by half in one metal, and made a large imaginary one real in another."], "caution": "Some of these results are doubtful; see the notes after them.", "structure": {"cell": {"a": 4.25, "c": 9.768}, "sites": [["Sr", "2a", 0, 0, 0], ["Pd", "4d", 0, 0.5, 0.25], ["P", "4e", 0, 0, 0.3862]], "relaxed_in": "r²SCAN", "starting_structure": "a measured one from the Crystallography Open Database"}, "values": {"lines_allowed_by_symmetry": 4, "strongest_line_cm-1": null, "strongest_line_percent_of_area": null, "strongest_line_efficiency_1e-9_per_cm_per_sr": null, "total_efficiency_1e-9_per_cm_per_sr": null, "lines": [{"frequency_cm-1": 79, "symmetry": "B1g", "kinetic_energy_and_motion": "Pd 100%"}, {"frequency_cm-1": 82, "symmetry": "Eg", "kinetic_energy_and_motion": "Pd 96%"}, {"frequency_cm-1": 262, "symmetry": "Eg", "kinetic_energy_and_motion": "P 96%; turns P₂ groups"}, {"frequency_cm-1": 378, "symmetry": "A1g", "kinetic_energy_and_motion": "P 100%; stretches P–P"}], "optical_modes_by_where_symmetry_allows_them": {"Raman": "A1g + B1g + 2Eg", "infrared": "2A2u + 2Eu"}}, "ground_state": {"method": "r²SCAN", "program": "dft", "energy_above_hull_meV_per_atom": 6, "magnetic_order": "none"}, "notes_on_the_results": {"notes": ["In r²SCAN the crystal has no gap, so any laser would be in resonance.", "A separate calculation of its harmonic spectrum, by frozen waves, found no imaginary mode at its own wavevectors.", "The remaining notes are on the crystal's structure and ground state.", "Learned potentials relaxed some other structures of this formula and put them higher, and DFT didn't calculate them, so one may still be lower."]}, "run_times": {"this_property": ["r²SCAN DFPT Γ-point phonons with their ground state (5 atoms, 972 k-points): 90 s on 16 vCPUs (AMD EPYC)."]}}